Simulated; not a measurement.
{"formula": "ThOsSi3", "space_group": "I4mm", "property": "plasma frequency and Fermi velocity", "method": {"name": "r²SCAN", "program": "The DFT code and BoltzTraP2 26.3.1", "known_error": "In our tests on 28 metals, its plasma frequencies missed the measured ones by 13% in the median and were mostly too high, most of all in the magnets Fe and FeSn, at 1.7 and 2.6 times the measured."}, "notes": ["BoltzTraP2 interpolated the bands from 210 irreducible k-points. The sums over the Fermi surface are at 300 K, without spin–orbit coupling. The plasma frequency is Drude's, unscreened. All electrons are taken to have one mean free path λ, which isn't calculated. Correlations that make electrons heavier are left out."], "values": {"plasma_frequency_eV": 3.5, "rms_fermi_velocity_1e5_m_per_s": 5.38, "resistivity_times_mean_free_path_1e-16_ohm_m2": 22.4, "lowest_plasma_frequency_eV": 3.25, "highest_plasma_frequency_eV": 3.95, "resistivity_times_mean_free_path_along_best_axis_1e-16_ohm_m2": 17.5, "resistivity_times_mean_free_path_along_worst_axis_1e-16_ohm_m2": 26.1}, "structure": {"cell": {"a": 4.241, "c": 9.961}, "sites": [["Th", "2a", 0, 0, 0], ["Os", "2a", 0, 0, 0.3388], ["Si", "2a", 0, 0, 0.575], ["Si", "4b", 0, 0.5, 0.2311]], "relaxed_in": "r²SCAN", "starting_structure": "a calculated one from the Materials Project"}, "ground_state": {"method": "r²SCAN", "program": "dft", "energy_above_hull_meV_per_atom": 0, "magnetic_order": "none"}, "notes_on_the_results": {"notes": ["The plasma frequency is 3.25 eV in the ab plane and 3.95 along c, with a root mean square of 3.50. On their own k-mesh, these sums have 0.29 states per eV and atom at the Fermi level.", "The resistivity times λ is 26.1 × 10⁻¹⁶ Ω m² in the ab plane and 17.5 along c, with a harmonic mean of 22.4."]}, "run_times": {"this_property": ["r²SCAN single point with band energies, 3 runs (5 atoms, 512 k-points): from 11 s (bands at 89 k-points) to 17 s (bands at 210 k-points) on 4 vCPUs, summing to 43 s.", "BoltzTraP2, band interpolation and Boltzmann transport, 2 runs (5 atoms): 5 s (3 bands, 89 irreducible k-points) and 5 s (4 bands, 210 irreducible k-points) on 4 vCPUs (AMD EPYC).", "Together these used 3.5 vCPU-minutes."]}}